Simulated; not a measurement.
{"formula": "Cs2RbTl2Br7", "space_group": "I4/mmm", "property": "Bader charges", "method": {"name": "r²SCAN+rVV10, with Bader's analysis of the density", "program": "our DFT code", "known_error": "In our tests on over 100 crystals, our DFT code's and VASP's mean charges of an element differed by 0.01 e in the median, and by about 0.3 e at most, in perchlorates, where our DFT code's match a calculation with all the electrons."}, "notes": ["Sites are numbered by element in the order of the structure's list, and are given only where an element's atoms differ by 0.05 e or more.", "A Bader charge is not an oxidation state: in a salt it's usually smaller, and in an alloy it also counts how the atoms share the space.", "Our own script averages the atoms' charges, and gives any maximum of the density on a bond between two like atoms of a non-metal or metalloid to those atoms.", "Electrons between the atoms, as in an electride, count as an atom's unless the density has a maximum there.", "The values leave out spin–orbit coupling."], "caution": "The crystal's structure or ground state is in some doubt; see the notes after the results.", "values": {"mean_charges_e": {"Cs": 0.87, "Rb": 0.9, "Tl": 0.88, "Br": -0.63}, "charges_of_unlike_sites_e": {"Br1": -0.64, "Br2": -0.71, "Br3": -0.58}, "mean_basin_volumes_Å3": {"Cs": 41.4, "Rb": 33.9, "Tl": 22.5, "Br": 42.0}}, "structure": {"cell": {"a": 5.676, "c": 29.353}, "sites": [["Cs", "4e", 0, 0, 0.18], ["Rb", "2a", 0, 0, 0], ["Tl", "4e", 0, 0, 0.3999], ["Br", "2b", 0, 0, 0.5], ["Br", "4e", 0, 0, 0.3008], ["Br", "8g", 0, 0.5, 0.0947]], "relaxed_in": "r²SCAN+rVV10", "starting_structure": "a calculated one from the Alexandria database"}, "ground_state": {"method": "r²SCAN+rVV10", "program": "our DFT code", "energy_above_hull_meV_per_atom": 52, "magnetic_order": "none"}, "notes_on_the_results": {"notes": ["The basins leave out 4% of the cell, where the density is under 0.001 electrons per bohr³.", "The remaining notes are on the crystal's structure and ground state.", "In our runs, under 1% of the halogen-rich crystals that began from a measured structure were metals without moments. So the real crystal may distort, split its valences or take moments, and have a gap, though HSE06 seldom opened one in such a metal's own structure."]}, "run_times": {"this_property": ["Our DFT code, r²SCAN+rVV10 single point with Bader charges (12 atoms, 243 k-points): 15 s on 16 vCPUs (Intel Xeon)."]}}